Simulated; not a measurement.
{"formula": "La3AsO6", "space_group": "Cmc2_1", "property": "dielectric response", "method": {"name": "r²SCAN perturbation theory, at 0 K", "program": "dft", "known_error": "In our tests against measurements, in r²SCAN, electronic permittivities of main-group and closed-shell compounds were typically 4% too high (65 crystals)."}, "notes": ["The indices and the reflectance, at normal incidence, hold well below the gap and above the vibrations, and the polarisability is by Clausius and Mossotti's relation. A single permittivity is a mean over directions, and the single index and the reflectance follow from the mean electronic permittivity. The principal indices are listed lowest first, and the birefringence is their spread.", "Tensors have x along a and y in the plane of a and b, and a Born tensor is that of the atom at its site's listed position, with a row for each direction of the field. An element's sites are numbered in the structure's order.", "The listed frequencies are harmonic, at Γ and transverse, with each degenerate set given once, and a negative one is imaginary. Stability away from Γ wasn't calculated.", "The remaining notes are on the crystal's structure and ground state.", "The gap in r²SCAN is typically 20 to 30% too narrow, by our tests."], "structure": {"cell": {"a": 9.345, "b": 11.714, "c": 6.206}, "sites": [["La", "4a", 0, 0.0998, 0], ["La", "8b", 0.197, 0.3913, 0.0396], ["As", "4a", 0, 0.3267, 0.5965], ["O", "4a", 0, 0.2814, 0.1247], ["O", "4a", 0, 0.4549, 0.7615], ["O", "8b", 0.1455, 0.2498, 0.7169], ["O", "8b", 0.1626, 0.0107, 0.2707]], "relaxed_in": "r²SCAN", "starting_structure": "a calculated one from the Alexandria database"}, "values": {"static_permittivity": null, "electronic_permittivity": 4.03, "ionic_permittivity": null, "refractive_index": 2.01, "principal_refractive_indices": [1.979, 2.018, 2.022], "birefringence": 0.042, "reflectance_below_the_gap": 0.112, "electronic_polarisability_Å3_per_formula_unit": 20.4, "static_permittivity_tensor": null, "electronic_permittivity_tensor": [[4.09, 0, 0], [0, 4.07, 0], [0, 0, 3.92]], "born_charges_e": [{"site": "La1", "mean": 3.96, "tensor": [[3.43, 0, 0], [0, 4.63, 0.13], [0, 0.06, 3.82]]}, {"site": "La2", "mean": 4.15, "tensor": [[4.63, 0.76, 0.38], [0.77, 3.95, -0.18], [0.34, 0.02, 3.88]]}, {"site": "As", "mean": 2.38, "tensor": [[2.46, 0, 0], [0, 2.63, -0.02], [0, 0.25, 2.05]]}, {"site": "O1", "mean": -2.78, "tensor": [[-2.95, 0, 0], [0, -3.5, -0.17], [0, -0.19, -1.89]]}, {"site": "O2", "mean": -2.18, "tensor": [[-1.74, 0, 0], [0, -2.56, -0.6], [0, -0.32, -2.24]]}, {"site": "O3", "mean": -2.16, "tensor": [[-2.5, 0.95, -0.38], [0.89, -2.19, 0.12], [-0.01, -0.13, -1.79]]}, {"site": "O4", "mean": -2.68, "tensor": [[-2.73, -0.08, -0.06], [-0.07, -2.36, -0.17], [-0.04, -0.18, -2.96]]}], "infrared_active_frequencies_cm-1": [65, 82, 88, 93, 99, 105, 115, 121, 121, 126, 142, 150, 165, 192, 208, 210, 212, 223, 226, 238, 254, 258, 284, 291, 295, 307, 312, 313, 337, 342, 347, 350, 352, 410, 439, 477, 485, 503, 505, 551, 562, 567, 668, 684], "permittivity_that_each_adds": null, "other_optical_frequencies_cm-1": [-43, 80, 103, 137, 144, 176, 229, 279, 302, 311, 377, 452, 611], "highest_polar_longitudinal_frequency_cm-1": 698}, "ground_state": {"method": "r²SCAN", "program": "dft", "energy_above_hull_meV_per_atom": 43, "magnetic_order": "none"}, "notes_on_the_results": {"notes": ["The static permittivity is too unsure to count as a result. A vibration at Γ is imaginary, at 43i cm⁻¹, so in r²SCAN the crystal would distort, unless zero-point motion or heat holds it. The ions' response holds only at a minimum. Moving the atoms along the vibration at 43i cm⁻¹ would lower the space group to P2_1. As calculated, the static permittivity would be 16.9 along a, 15.8 along b and 14.2 along c, with a mean of 15.6.", "The lowest optical vibration's kinetic energy is 48% As, 26% La and 26% O, and the highest one's 90% O.", "By site, the lowest vibration's kinetic energy is 48% As, 26% La2 and 22% O3."]}, "run_times": {"this_property": ["r²SCAN DFPT Γ-point phonons, permittivity and Born charges with their ground state (20 atoms, 32 k-points, further k-points of its own for the field's response): 92 s on 16 vCPUs (Intel Xeon)."]}}